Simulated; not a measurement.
{"formula": "AlHf4N3", "space_group": "P6_3/mmc", "property": "orbital make-up of the electronic states", "method": {"name": "r²SCAN, with Löwdin's projections of the states", "program": "our DFT code", "known_error": "In our tests on 61 crystals, our DFT code and VASP agreed within 0.05 eV on a centre and 1 point on a share nine times in ten, but another choice of orbitals often changes a share by 10 to 60% of itself, and typically moves a centre by 0.1 eV, or by 0.3 for an early metal's d and 0.7 for a metal's p."}, "notes": ["Our DFT code projects the states on free atoms' orbitals, made orthogonal by Löwdin's method, and our own script averages over energy, so counts and shares are approximate.", "A shell's centre is the mean energy of the middle 80% of its filled states, over all its element's atoms, and its marks are the means around their 10% and 90% points. Its count includes its share of the bonds, so a formally empty shell has one too.", "What a shell has below the lowest energy that is counted, as in the 2s bands of N, O and F, is left out, so its count can be short.", "Energies are from the Fermi level, and states are counted down to −12 eV. A shell may have gaps between its marks, so its centre is a mean and needn't be a level. Weight in a distant band can pull a mark far out, and the centre too.", "Densities of states are of both spins, and are converged to about 5%, except beside narrow peaks and in dips. Those at the Fermi level are averaged over about 0.1 eV, so beside a steep edge they take in its tail.", "The rest of the states lies in shells that aren't named, such as most elements' outer s, or in no orbital, as between the atoms. Most metals' empty p shells aren't projected on, so their neighbours' counts and shares take in part of that weight.", "These states are calculated without spin–orbit coupling, which would split Hf 5d."], "values": {"filled_shells": {"Al 3p": {"electrons_per_atom": 2.2, "centre_eV": -2.98, "lower_mark_eV": -6.6, "upper_mark_eV": -1.3}, "Hf 5d": {"electrons_per_atom": 2.6, "centre_eV": -3.94, "lower_mark_eV": -7.4, "upper_mark_eV": -0.8}, "N 2p": {"electrons_per_atom": 4.1, "centre_eV": -6.1, "lower_mark_eV": -7.8, "upper_mark_eV": -4.4}}, "states_at_the_fermi_level_per_eV_per_atom": 0.23, "mean_states_per_eV_per_atom_in_ranges_from_the_fermi_level": {"−1.5 to 0 eV": 0.26, "−0.3 to 0 eV": 0.16, "0 to 0.3 eV": 0.27, "0 to 1.5 eV": 0.41}, "shares_at_the_fermi_level_percent": {"Hf 5d": 75, "N 2p": 11, "Al 3p": 8, "the rest": 6}, "states_at_the_fermi_level_per_eV_per_atom_of_its_element": {"Al 3p": 0.14, "Hf 5d": 0.35, "N 2p": 0.071}}, "structure": {"cell": {"a": 3.187, "c": 24.76}, "sites": [["Al", "2c", "1/3", "2/3", 0.25], ["Hf", "4e", 0, 0, 0.1578], ["Hf", "4f", "1/3", "2/3", 0.0549], ["N", "2a", 0, 0, 0], ["N", "4f", "1/3", "2/3", 0.6048]], "relaxed_in": "r²SCAN", "starting_structure": "a calculated one, made by putting other elements into a structure from the Materials Project or the Crystallography Open Database and relaxing it with the learned potential PET-OMat"}, "ground_state": {"method": "r²SCAN", "program": "our DFT code", "energy_above_hull_meV_per_atom": 21, "magnetic_order": "none"}, "notes_on_the_results": {"notes": ["Within 1.5 eV of the Fermi level the density of states, per eV and atom and averaged over about 0.1 eV, is highest (0.65) at +0.50 eV. It stays above half of that from +0.28 to +0.72 eV. Within 1.5 eV of the Fermi level it is lowest (0.13) at −0.20 eV."]}, "run_times": {"this_property": ["Our DFT code, r²SCAN single point with density of states (16 atoms, 507 k-points, 1,728-point k-mesh for the density of states): 32 s on 16 vCPUs (AMD EPYC)."]}}